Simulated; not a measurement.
{"formula": "NaCr2ThO8", "space_group": "I-4m2", "property": "effective masses", "method": {"name": "r²SCAN+U without spin–orbit coupling or phonons, as the bare bands' conductivity masses, averaged over each edge's carriers at 300 K", "program": "The DFT code and BoltzTraP2 26.3.1"}, "notes": ["A carrier's mass is the harmonic mean over directions.", "The distance to the next band is the least at one k-point, among the states within 0.1 eV of the edge.", "The moments are held in their order, which a real crystal may have lost at 300 K. Another order, even of nearly the same energy, can halve or double a heavy mass.", "Values are capped at 50 mₑ. A heavier mass is only rough, and the interpolation's noise can make it far too light.", "These masses can depend strongly on the U, and with the same U two codes differed by a quarter in one of our tests. Real carriers in such a crystal may hop as small polarons, which are left out.", "In reality an actinide's 5f bands are much changed by spin–orbit coupling and by correlation, which are left out, so the figures for any edge that is made of them are only a rough guide.", "The remaining notes are on the crystal's structure and ground state.", "r²SCAN+U can choose the wrong magnetic order, or give one to a crystal that really has none."], "caution": "Some of these results are doubtful; see the notes after them.", "structure": {"cell": {"a": 7.187, "c": 6.429}, "sites": [["Na", "2a", 0, 0, 0], ["Cr", "2b", 0, 0, 0.5], ["Cr", "2c", 0, 0.5, 0.25], ["Th", "2d", 0, 0.5, 0.75], ["O", "8i", 0.1873, 0, 0.3403], ["O", "8i", 0.3229, 0, 0.9113]], "relaxed_in": "r²SCAN+U (U = 1 eV on Cr)", "starting_structure": "a calculated one from the Alexandria database"}, "values": {"electron_mass_mₑ": 11, "electron_masses_by_direction_mₑ": {"in the ab plane": "over 50", "along c": 4.1}, "electron_density_of_states_mass_mₑ": 9.9, "effective_density_of_conduction_states_at_300_K_per_cm3": 7.8e+20, "distance_to_the_next_conduction_band_of_its_spin_eV": 0.06, "hole_mass_mₑ": 9.0, "hole_masses_by_direction_mₑ": {"in the ab plane": 6.4, "along c": 45}, "hole_density_of_states_mass_mₑ": 7.3, "effective_density_of_valence_states_at_300_K_per_cm3": 4.9e+20, "distance_to_the_next_valence_band_of_its_spin_eV": 2.04}, "ground_state": {"method": "r²SCAN+U", "program": "dft", "energy_above_hull_meV_per_atom": 19, "magnetic_order": "antiferromagnetic"}, "notes_on_the_results": {"notes": ["Electrons: 54 mₑ in the ab plane and 4.08 along c, with a harmonic mean of 10.6. Their density-of-states mass, with all bands and valleys, is 9.90 mₑ. At the edge's own wavevector, the next band of its spin lies 0.09 eV higher. Among the states within 0.1 eV of the edge, that vertical distance falls to about 0.06 eV.", "The gap of these bands, 0.58 eV, is well under HSE06's, 2.13, but HSE06 can overstate the gaps of such compounds, so either may be the nearer.", "The real crystal may be a metal, without these band edges.", "The magnetic cell is twice as large as the crystal's primitive cell. That folds the bands, so the next band can be the same one, brought from another wavevector.", "The remaining notes are on the crystal's structure and ground state.", "In our tests on oxides of tetravalent or pentavalent Cr, so narrow a gap in r²SCAN with a U was typically a quarter of HSE06's. So it may be several times too narrow, though the only one that we could set against measurement was too wide."], "on_the_method": {"known_error": "We have no test on magnets or on bands as narrow as its electrons' and holes', whose masses depend strongly on the functional and the U, and whose real carriers often hop as small polarons."}}, "run_times": {"this_property": ["r²SCAN+U single point with band energies, 5 runs (24 atoms, 108 k-points, spin-polarised): from 23 s (bands at 27 k-points) to 2.0 min (bands at 320 k-points) on 16 vCPUs (AMD EPYC), summing to 6.2 min.", "BoltzTraP2, band interpolation and Boltzmann transport (24 atoms, 12 bands, 277 irreducible k-points): 6 s on 4 vCPUs (AMD EPYC).", "Together these used 99 vCPU-minutes."]}}